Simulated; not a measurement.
{"formula": "Ti5Ta2Al2", "space_group": "C2/m", "property": "relaxed structure and formation energy", "method": {"name": "r²SCAN", "program": "our DFT code", "known_error": "On alloys and other crystals with few anions or none in our tests, it missed measured formation enthalpies by 0.05 eV per atom and volumes by 1.5% on average. Its competing phases and elements may have used any of our builds. Put on one zero, their energies agreed within 0.13 meV per atom in nine of ten, but about one magnetic run in fifty ended in another state."}, "notes": ["A learned potential took the relaxation's first steps, and DFT finished it. No distortion of lower symmetry was looked for, except any that an order of spins or orbitals brings, so the crystal may be unstable against one.", "The values with spin–orbit coupling rest on a further run, with no atom moved and the spins started along c. All the others leave it out.", "The hull is built from a list of measured and predicted phases of these elements, in the same method. Most of those were relaxed by a learned potential and then loosely by DFT, which in a few left the potential's cell as it was.", "In our tests the cohesive energies of 22 transition metals missed by 0.4 eV per atom on average, and a compound carries its elements' errors in proportion.", "The states at the Fermi level are averaged over about 0.1 eV.", "A label such as Ti1 counts that element's sites, in the structure's order.", "The formation energy is relative to ω-Ti (lower in r²SCAN than its usual form), bcc Ta and fcc Al.", "Our list of phases has no other structure of this formula, so none was compared.", "r²SCAN can give a metal moments that are too large, or that the real one lacks, and can choose the wrong order."], "caution": "Some of these results are doubtful; see the notes after them.", "values": {"formation_energy_eV_per_atom": -0.175, "energy_above_hull_meV_per_atom": 83, "cohesive_energy_eV_per_atom": 5.34, "band_gap_eV": 0.0, "states_at_fermi_level_per_eV_per_atom": 0.75, "unenhanced_sommerfeld_coefficient_mJ_per_K2_per_mol_of_atoms": 1.78, "density_g_per_cm3": 7.1, "volume_Å3_per_atom": 17.03, "magnetic_order": "antiferromagnetic", "kind_of_order_is_decided_in_this_method": false, "net_moment_μB_per_formula_unit": 0.0, "formation_energy_with_spin_orbit_eV_per_atom": -0.177, "band_gap_with_spin_orbit_eV": 0.0, "states_at_fermi_level_with_spin_orbit_per_eV_per_atom": 0.76, "dimensions_of_bonding": 3, "is_polar": false, "nearest_neighbours_Å": {"Ti–Ti": 2.79, "Ti–Al": 2.81, "Ta–Al": 2.82}, "neighbours": {"Ti1": "4 Ti at 2.82 Å, 6 Ta (4 at 2.86 and 2 at 3.05 Å) and 2 Al at 3.07 Å [cuboctahedron]", "Ti2": "6 Ti at 2.79 to 3.09 Å, 5 Al (2 at 2.81, 2 at 2.84 and 1 at 3.01 Å) and 1 Ta at 3.00 Å [cuboctahedron]", "Ti3": "5 Ti (2 at 2.79, 2 at 2.82 and 1 at 3.02 Å), 3 Al (2 at 2.82 and 1 at 3.09 Å) and 4 Ta (2 at 2.86, 1 at 3.02 and 1 at 3.11 Å) [cuboctahedron]", "Ta": "2 Al at 2.82 Å, 2 Ta at 2.85 Å and 8 Ti at 2.86 to 3.11 Å [cuboctahedron]", "Al": "9 Ti at 2.81 to 3.09 Å, 2 Ta at 2.82 Å and 1 Al at 2.99 Å [cuboctahedron]"}, "lowest_mixture_of_other_formulas": [{"formula": "Ti3Al", "space_group": "P6_3/mmc", "share_of_atoms": 0.667, "formation_energy_eV_per_atom": -0.296, "structure_is_from": "the Materials Project"}, {"formula": "TiTaAl", "space_group": "P6_3/mmc", "share_of_atoms": 0.167, "formation_energy_eV_per_atom": -0.349, "structure_is_by_analogy": true}, {"formula": "Ta", "space_group": "P-42_1m", "share_of_atoms": 0.167, "formation_energy_eV_per_atom": -0.01, "lies_below_the_elements_reference": true, "structure_is_from": "the Materials Project"}], "energy_above_that_mixture_meV_per_atom": 83}, "structure": {"cell": {"a": 9.693, "b": 3.669, "c": 9.138, "beta": 109.37}, "sites": [["Ti", "2a", 0, 0, 0], ["Ti", "4i", 0.3308, 0, 0.442], ["Ti", "4i", 0.3361, 0, 0.7746], ["Ta", "4i", 0.3333, 0, 0.1144], ["Al", "4i", 0.0017, 0, 0.337]], "relaxed_in": "r²SCAN", "before_relaxation": {"source": "a calculated one from the Alexandria database", "space_group": "C2/m", "cell": {"a": 9.587, "b": 3.726, "c": 9.063, "beta": 108.81}, "sites": [["Ti", "2a", 0, 0, 0], ["Ti", "4i", 0.3315, 0, 0.4432], ["Ti", "4i", 0.3343, 0, 0.7746], ["Ta", "4i", 0.3344, 0, 0.1152], ["Al", "4i", 0.0025, 0, 0.337]]}}, "repeats": [{"of": "relaxation and ground state", "report": ["VASP relaxed Ti₅Ta₂Al₂ again in r²SCAN, from our DFT code's structure but with its own starting spins, with VASP's own PAW files and energies of the elements. Our DFT code's values are in brackets.", "It has space group C2/m, with a = 9.710 Å (9.693 Å), b = 3.660 Å (3.669 Å), c = 9.147 Å (9.138 Å), β = 109.47° (109.37°), and no atom shifted by more than 0.005 Å within the cell.", "Formation energy: −0.175 eV per atom (−0.175).", "Volume: 17.03 Å³ per atom (17.03).", "Gap: 0.00 eV (0.00).", "Net moment: 0.00 μB per formula unit (0.00).", "Largest site moment: 0.53 μB (0.53).", "Magnetism: undecided, since the lowest states are too close to rank with confidence. One has a net moment of 1.7 μB per formula unit, and the results here are for another, which is antiferromagnetic, with no net moment. Spins are parallel out to 2.82 Å, and opposed in all of the Ti2–Ti2 pairs at 2.83 Å and in all of the Ti2–Ti3 pairs at 3.02 Å. The moments within atomic spheres, whose radii are about 0.4 of each atom's shortest bond and so grow with it, are Ti1 ±0.53, Ti2 ±0.33, Ti3 ±0.41, Ta ±0.07 μB.", "This is the lowest state found from 15 collinear starts. On the structure relaxed from parallel spins, rougher runs with fewer k-points give the states these energies in meV per Ti, by the share of pairs that are opposed: this order (none of Ti2–Ti3 at 2.80 Å, none of Ti1–Ti3 at 2.82 Å, all of Ti2–Ti2 at 2.83 Å, all at 3.07 Å and none of Ti1–Ti3 at 4.36 Å), −3.7; parallel (0.4 μB on only 3/5 of the Ti), 0; none of Ti2–Ti3 at 2.80 Å, none of Ti1–Ti3 at 2.82 Å, all of Ti2–Ti2 at 2.83 Å, none at 3.07 Å and all of Ti1–Ti3 at 4.36 Å (0.3 μB on Ti), +0.5. With each relaxed and with the full k-points, this state lies 4.5 meV per Ti below parallel spins. The list leaves out further states, from +3.6 up."], "run_times": {"this_calculation": ["The learned potential PET-OMat, finite-difference Hessian to precondition DFT's relaxation, 4 runs: from 9 s (9 atoms) to 11 s (18 atoms) on 4 vCPUs (Intel Xeon), summing to 38 s."]}}], "notes_on_the_results": {"notes": ["The magnetic order is undecided, since the lowest states are too close to rank with confidence."]}, "run_times": {"relaxation_and_ground_state": ["The learned potential PET-MAD, first guess at the structure, which DFT may not use (9 atoms): 10 s on 4 vCPUs (AMD EPYC).", "Our DFT code, r²SCAN single point, 5 runs (9 atoms): from 9 s (72 k-points, spin-polarised) to 33 s (200 k-points, spin-polarised, light settings) on 4 vCPUs (AMD EPYC), summing to 95 s.", "Our DFT code, r²SCAN single point, 16 runs (spin-polarised): from 8 s (9 atoms, 240 k-points, light settings) to 59 s (18 atoms, 392 k-points) on 16 vCPUs, summing to 6.3 min.", "Our DFT code, r²SCAN relaxation, 2 runs (spin-polarised, 5 steps): 19 s (9 atoms, 240 k-points) and 55 s (18 atoms, 144 k-points) on 16 vCPUs.", "Our DFT code, r²SCAN single point with band energies (18 atoms, 392 k-points, bands at 204 k-points, spin-polarised): 89 s on 16 vCPUs (AMD EPYC).", "Our DFT code, r²SCAN single point with density of states (18 atoms, 100 k-points, 800-point k-mesh for the density of states, spin-polarised): 38 s on 16 vCPUs (AMD EPYC).", "Our DFT code, r²SCAN+SOC single point with density of states (18 atoms, 100 k-points, 800-point k-mesh for the density of states): 4.0 min on 16 vCPUs (Intel Xeon).", "Together these used 3.8 vCPU-hours."]}}